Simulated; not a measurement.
{"formula": "Cu2TiTe3", "space_group": "C2/m", "property": "point defect", "of": {"defect": "Eu on Cu's site", "site": ["Cu", "4i", 0.2852, 0, 0.575]}, "method": {"name": "HSE06 supercell at one k-point, with the atoms held where r²SCAN left them after a search in PBEsol, and corrected for its size", "program": "VASP 6.6.1, with our DFT code for the band gap and the permittivities, our DFT code for the step to the valence-band top, and pydefect 0.10.1 for the correction", "known_error": "Levels of a 4f shell weren't checked against measurement, but in r²SCAN Eu's lay 1.1 and 2.9 eV nearer the valence band, in two crystals, than an empirical model of spectra puts them; those tests had no host whose gap r²SCAN closes. Any check of this hybrid's levels against measurement, here or in the notes, used r²SCAN's step from the supercell's highest filled level to the valence-band top. None was repeated with the hybrid's own step, which is used here. That step is calculated in our DFT code, and is taken to be the same in VASP."}, "notes": ["The remaining notes are on the crystal's structure and ground state.", "r²SCAN puts Cu's and Ag's filled d levels too high, so such a compound's gap is typically 0.6 to 1.1 eV too narrow, and can close."], "values": {"host_band_gap_eV": 0.4, "stable_charges": [1, 0], "further_charges_may_be_stable": true, "transition_levels": [{"charges": "+1/0", "above_valence_band_eV": 0.17, "below_conduction_band_eV": 0.23}]}, "structure": {"cell": {"a": 19.987, "b": 4.003, "c": 7.179, "beta": 97.69}, "sites": [["Cu", "4i", 0.0456, 0, 0.1521], ["Cu", "4i", 0.2852, 0, 0.575], ["Ti", "4i", 0.3537, 0, 0.9393], ["Te", "4i", 0.0859, 0, 0.8317], ["Te", "4i", 0.2481, 0, 0.2117], ["Te", "4i", 0.4158, 0, 0.6369]], "relaxed_in": "r²SCAN", "starting_structure": "a measured one from the Crystallography Open Database"}, "ground_state": {"method": "r²SCAN", "program": "our DFT code", "energy_above_hull_meV_per_atom": 0, "magnetic_order": "none"}, "notes_on_the_results": {"notes": ["Charges from +2 to 0 were calculated, in a supercell of 48 atoms whose images lie 10.8 Å apart. There, at one mean-value k-point, away from Γ, VASP relaxed twelve defect structures with PBEsol, and then, with r²SCAN, the best at each charge that the defect held. A relaxation stops, often at its first step in the second functional, once it is predicted to gain under 4 meV more in the first or 8 meV in the second, and that gain is counted. One that runs out of steps may have up to 50 meV left. The size correction (after Kumagai and Oba) uses a static permittivity of 14 to 35 by axis, from our DFT code's perturbation theory with r²SCAN. That functional gives this crystal next to no gap, so the permittivity is a rough one, from a coarse k-mesh that avoids the points of high symmetry. Of two sites it is on the one that is lowest at a charge of +2, by 0.26 eV in PBEsol. Its other charges were started only there, and on another site its levels may differ.", "VASP then ran HSE06 on three of the defect's structures and on the perfect cell, with the atoms held. Those are the states that were stable in r²SCAN or might become so, with any other spin that lay lowest in PBEsol but that neither of the two could hold, and the hybrid hasn't tested any other charge. The valence-band top is the perfect cell's highest level, moved by HSE06's own step from its k-point to the true top, and the gap of 0.4 eV is HSE06's by our DFT code. Spin–orbit coupling is left out, and may narrow that gap by up to a few tenths of an eV. The step from the perfect cell's highest filled level to the valence-band top is 0.26 eV, by two HSE06 runs in our DFT code on r²SCAN's structures: the perfect supercell at its one k-point, and the crystal's own cell on a k-mesh. Having only one k-point shifts that level, usually downwards through the exact exchange, and counting the step from it cancels that error.", "As the Fermi level rises through the gap, the defect's charge goes from +1 to 0. (+1/0) lies 0.17 eV above the valence-band top and 0.23 eV below the conduction-band bottom. No negative state was found to be stable in the gap.", "Counting from the valence-band top, the study from r²SCAN's energies, in the same gap, has (+1/0) at 0.38 eV.", "At a charge of +1, with seven unpaired electrons and 97% of the atoms' spin on one Eu, it has 3 Cu at 2.90 to 3.37 Å and 6 Te at 2.92 to 3.33 Å, where Cu had 4 Te at 2.59 to 2.66 Å, 2 Cu at 2.60 Å and 1 Ti at 2.79 Å (of which 1 Cu is now 4.48 Å away, 1 Ti is now 3.89 Å away and 1 Te is now 4.75 Å away), and lies 2.2 Å off the site. At a charge of 0, with eight unpaired electrons and 82% of the atoms' spin on one Eu, it has 3 Cu at 2.92 to 3.35 Å and 6 Te at 2.92 to 3.34 Å, where Cu had 4 Te at 2.59 to 2.66 Å, 2 Cu at 2.60 Å and 1 Ti at 2.79 Å (of which 1 Cu is now 4.46 Å away, 1 Ti is now 3.93 Å away and 1 Te is now 4.80 Å away), and lies 2.2 Å off the site.", "Where Eu has a partly filled d or f shell, its levels are less sure, since its structures and spins come from semilocal functionals, and a hybrid too can misplace such a shell. Spin–orbit coupling is left out, though it is strong in the f shell of Eu. No run was made at a negative charge, since the search stops where PBEsol shows no level of the defect's own for more electrons, so such a state isn't ruled out.", "Each charge's spin was set by Hund's rule. At a charge of +1 and 0 it has moved so far that it is really an interstitial beside a vacancy. Only the nearest neighbours are listed, so longer bonds may be left out.", "The remaining notes are on the crystal's structure and ground state.", "Spin–orbit coupling takes the ground state's density of states at the Fermi level from 0.03 to 0.06 per eV per atom."]}, "run_times": {"this_property": ["Our DFT code, r²SCAN single point (12 atoms, 36 k-points): 7 s on 4 vCPUs (Intel Xeon 6975P-C).", "Our DFT code, HSE06 single point with band energies, 4 runs (12 atoms, 64 k-points): from 3.5 min (bands at 11 k-points) to 7.4 min (bands at 9 k-points) on 16 vCPUs, summing to 22 min.", "Our DFT code, HSE06 single point (12 atoms, 64 k-points): 2.6 min on 16 vCPUs (AMD EPYC).", "Our DFT code, r²SCAN single point with band energies (12 atoms, 80 k-points, bands at 4 k-points): 19 s on 4 vCPUs (AMD EPYC).", "Our DFT code, r²SCAN DFPT permittivity and Born charges with their ground state (12 atoms, 36 k-points): 3.2 min on 16 vCPUs (AMD EPYC).", "Our DFT code, r²SCAN DFPT Γ-point phonons with their ground state (12 atoms, 36 k-points): 15 min on 16 vCPUs (AMD EPYC).", "pydefect, finite-size charge corrections, 11 runs: 2 to 3 s each on 4 vCPUs, summing to 28 s.", "Our DFT code, HSE06 single point of the perfect supercell for the step to the valence-band top (48 atoms, 1 k-point): 15 s on 16 vCPUs (Intel Xeon).", "Our DFT code, HSE06 single point with band edges for the step to the valence-band top (12 atoms, 84 k-points): 23 s on 16 vCPUs (Intel Xeon).", "Its runs, timed or not, include those on the perfect crystal, and the semilocal search for the defect's structures."]}}